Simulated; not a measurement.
{"title": "A matched pair for the selective deposition of Mo: MoO₂Cl₂, with SiMe₃(NEt₂) as the inhibitor, on TiN(100) and on Al₂O₃", "precursor": "MoO₂Cl₂ [dichlorodioxomolybdenum]", "inhibitor": "SiMe₃(NEt₂) [(diethylamino)trimethylsilane]", "co-reactant": "H₂ [hydrogen]", "series": ["Selective deposition: MoO₂Cl₂ [dichlorodioxomolybdenum], after each inhibitor, on two surfaces. The first is bare TiN(100), and the second is amorphous Al₂O₃ with 7.2 OH per nm²"], "method": "Plane-wave PAW DFT, on periodic slabs. Learned potentials quenched any glass and proposed the poses and paths, and r²SCAN+rVV10 refined the lowest, so it gives the structures, bond lengths and charges. The other functionals' energies are single points on those structures, with hybrids only where the slab has a gap. A lower pose or path may exist, and only a few sorts of first reaction were searched. On a layer those were up to three sorts at what is left of the surface, and one attack on the inhibitor.", "known_errors": "Such calculations failed our test of whether they predict a measured selectivity. A kinetic rule, which we fixed beforehand, turned their energies into a call of growth on one surface, on the other, or with no selectivity. It was right for 22 of 50 published cases (44%), where always saying “no selectivity” is right for 25. Of the 25 selective cases it got 6 and had 3 backwards, and it called 9 of the other 25 selective. Where all the functionals agreed it was right for 19 of 38. On 24 further cases it got 11, as does that same guess. This tests the slabs, the energies and that rule together, and says nothing of any one energy's accuracy. The simpler comparisons of rates that are given here weren't tested themselves, and neither they nor the methods' agreement should be read as a forecast of whether or where a film grows. Each surface is one small, ideal patch, which is taken to stay as it is. A rate is that of the most reactive site that was found, however scarce, so a face with few such sites can seem as reactive as one with many. Steps, grain boundaries, dirt, later reactions, the precursor's decomposition in the gas and the growth of nuclei are left out, so a ratio of first steps' rates isn't a film's selectivity. This method's transition states missed our check against measurements: r²SCAN+rVV10 put 18 of 19, mostly of small molecules on silicon and metals, lower against the gas than experiments do, and was off by 0.38 eV on average (76% of their mean size, or 3.7 decades in a rate at 250 °C), and rev-vdW-DF2 by 0.30 eV (59%). A second check judged r²SCAN+rVV10's mean errors by pass marks that we fixed beforehand. Its measurements are mostly of small molecules, and its desorptions mostly of weakly bound ones, near 200 K. The 55 free-energy barriers to desorption from metals were 22% off, mostly too high, which passes, but is no better than guessing one value for all (rev-vdW-DF2 was 30% off, mostly too low, and misses). Without Au and Ag r²SCAN+rVV10's error is 32%, which would miss. The 31 on bare oxides and graphite were 18% off, which passes (rev-vdW-DF2 was 29% off, and misses). The 20 prefactors of desorption were 1.5 decades off, mostly too high, which only just passes, but is no better than guessing one value for all. The 16 free-energy barriers to a first reaction on metals were 26% off, mostly too low, which misses (rev-vdW-DF2 was 26% off, mostly too low, and misses). The 14 free-energy barriers to a layer's decomposition on metals were 51% off, mostly too high, which misses, and is no better than guessing one value for all (rev-vdW-DF2 was 50% off, and misses). The worst was four times too high, in a perfect layer that left its fragments no free site, and 3 more layers gave no value. The 10 chances that a precursor reacts at a collision were 4.2 decades off, too high in 8, which misses, and is no better than guessing one value for all (rev-vdW-DF2 was 4.0 decades off, too high in 8, and misses). About half of those references are our estimates from the dose that saturates a face, whereas the calculation is for its best site. The 12 chances that H₂ or CH₄ reacts at a collision with a metal were 1.6 decades off, too high in 12, which passes (rev-vdW-DF2 was 1.0 decades off, too high in 10, and passes). The 43 full layers' densities were 27% off, which misses. On metals the outcome was right for 42 of 43 molecules that react on heating, and 18 of 27 that leave whole, which misses. Another 5 of its slowest cases hadn't ended. No rate was checked for a precursor of Mo, Ru or Hf, on a native oxide, or for any precursor on a layer. The Al₂O₃ slab isn't in its lowest form. The values here count from the slab as it was prepared, unless they say otherwise.", "definitions": "Energies are electronic ones, in eV, with no zero-point term. A binding energy, a top and a reaction energy count from the surface and the molecule apart, and are negative where they lie lower. A reaction's top is its highest saddle, or what stands in for one, and its products may lie higher still. Its barrier is that top above the whole molecule's bound state, as it's given. No barrier was searched between that state and the gas or a path's start, so the desorption barrier is taken as the binding's size. A reaction's values are those of the site where its path was followed, and its product may lie lower at another. A table of the fastest reaction's rates takes each method's own fastest at each temperature. But on a layer each reaction's way in from the gas was followed too, and gives the top where it's the harder step. A layer's loss counts from the intact layer, with any co-reactant apart. It's that of one of the better-held molecules, so a weaker one may go sooner, and the last ones later. A method that has no value for it is given r²SCAN+rVV10's in the fates. Those and the uptakes are a freshly dosed layer's, before any co-reactant. A star marks what is bound to the surface, and ·H a molecule or ligand that has taken up a hydrogen.", "rates": {"about": "Rates are by transition-state theory, from each named method's energies on r²SCAN+rVV10's structures, with a value for each temperature. The spread is the range of the methods' logarithms. rev-vdW-DF2 and optB88-vdW are close kin, so their agreement shows little. Gases are ideal, with their translation, rigid rotation, symmetry number and spin. Calculated vibrations are r²SCAN+rVV10's harmonic ones, of the whole molecule and of the surface's light atoms that it engages. A small imaginary one counts as real, and any under 50 cm⁻¹ is raised to that. Estimated vibrations come from a rule of ours, which turns a gas's rigid motions into soft vibrations and is fitted to calculated ones, so their prefactors are only typical ones. On 919 calculated states, most of them outside that fit, it misses the free energy's thermal part by 12% on average (about 13-fold in a rate at 280 °C), and by far more with bulky ligands, so it's shifted to match a like calculated state where there is one. Every site is taken to cover 0.2 nm², to match the calculated one, to ignore its neighbours and to trap each molecule that strikes it while it's empty. Desorption follows from that by detailed balance. “At once” marks a constant over kT/h, about 10¹³ s⁻¹, where this theory fails and no spread is given. A reaction's rate is how fast an unreacted site is converted for good, if that were its only reaction. A product can fall back until its by-product leaves, or until a further step uses it up, which is assumed to take a second. Only the time that a site spends unreacted is counted, so a rate can exceed that step's. A layer's group that leaves as a molecule counts as lost only once it's in the gas. An H atom that splits off an arriving molecule on a metal is assumed not to return. The rate includes the wait for a molecule, so it can't exceed the collisions, and methods that all reach that limit may still differ on the barrier. Tunnelling, other conformers and a weakly bound molecule's free gliding are left out, so the spread isn't the whole error. These are single steps on an ideal face, and not rates of growth.", "celsius": [250, 400, 550], "pressures_Pa": {"precursor": 10, "inhibitor": 100, "co-reactant": 100}}, "surfaces": {"TiN(100)": {"is": "bare TiN(100)", "work_function_eV": {"r²SCAN+rVV10": 2.79}}, "Al₂O₃": {"is": "amorphous Al₂O₃ with 7.2 OH per nm²", "note": "This is one patch of 1.1 nm² of one glass, whose sites differ from each other and from other patches'.", "slab's_band_edges_from_the_vacuum_eV": {"r²SCAN+rVV10": {"highest_filled": -6.72, "lowest_empty": -2.14}, "HSE06-D3(BJ)": {"highest_filled": -7.6, "lowest_empty": -1.92}}}}, "precursor_on_the_clean_surfaces": {"TiN(100)": {"cell": "1.16 nm², 104 atoms before the gas, 3×3 k-points and 540 eV", "whole_molecule": {"held_by": "2 bonds between its O and the face's Ti, 1 bond between its Mo and the face's N and 2 bonds between its Cl and the face's Ti", "shortest_distances_Å": {"its O to the face's Ti": 1.91, "its Mo to the face's N": 2.03, "its Cl to the face's Ti": 2.45}, "its_most_stretched_bond": "Mo–Cl, by 13%", "bader_charge_of_the_bound_molecule_e": -1.6, "binding_energy_eV": {"r²SCAN+rVV10": -4.87, "rev-vdW-DF2": -4.16, "optB88-vdW": -4.36, "spread": "0.71 eV (15%)"}, "vibrations": "calculated", "desorption": {"log10_prefactor_per_second_at_400_C": 18.5, "log10_rate_constant_per_second": {"r²SCAN+rVV10": [-27.1, -16.9, -10.5], "rev-vdW-DF2": [-20.3, -11.6, -6.1], "optB88-vdW": [-22.2, -13.1, -7.4], "spread": [6.8, 5.3, 4.4]}}}, "fastest_reaction_by_r²SCAN+rVV10_at_400_C": {"equation": "MoO₂Cl₂ → MoO₂Cl* + Cl*", "doubts": ["Some of these results are doubtful; see the notes after them."], "sort": "scission of its Mo–Cl bond", "lengths_at_its_top_Å": {"Mo–Cl, parting": 4.0}, "bader_charge_of_the_gas's_atoms_at_its_end_e": -1.69, "barrier_eV": {"r²SCAN+rVV10": 0.91, "rev-vdW-DF2": 0.9, "optB88-vdW": 0.88, "spread": "0.03 eV (3%)"}, "top_eV": {"r²SCAN+rVV10": -3.95, "rev-vdW-DF2": -3.25, "optB88-vdW": -3.48, "spread": "0.70 eV (18%)"}, "reaction_energy_eV": {"r²SCAN+rVV10": -4.26, "rev-vdW-DF2": -3.53, "optB88-vdW": -3.77, "spread": "0.73 eV (17%)"}, "vibrations": "calculated", "log10_prefactor_per_second_at_400_C": 12.6, "notes_on_the_results": {"doubts": ["By r²SCAN+rVV10 at 400 °C its product mostly falls back, so its rate rests on the assumed further step, and would be higher if that is quicker."]}}, "log10_rate_of_the_fastest_reaction_per_site_per_second": {"r²SCAN+rVV10": [-5.3, -4.0, -3.2], "rev-vdW-DF2": [-5.5, -4.2, -3.3], "optB88-vdW": [-5.2, -3.9, -3.1], "spread": [0.3, 0.3, 0.2]}}, "Al₂O₃": "It isn't given here."}, "inhibitor_on_the_clean_surfaces": {"TiN(100)": {"cell": "1.16 nm², 104 atoms before the gas, 3×3 k-points and 510 eV", "whole_molecule": {"held_by": "no bond or hydrogen bond, going by distances", "shortest_distances_Å": {"its H to the face's Ti": 2.38}, "bader_charge_of_the_bound_molecule_e": -0.08, "binding_energy_eV": {"r²SCAN+rVV10": -1.01, "rev-vdW-DF2": -0.79, "optB88-vdW": -1.0, "spread": "0.22 eV (22%)"}, "vibrations": "calculated", "desorption": {"log10_prefactor_per_second_at_400_C": 19.1, "log10_rate_constant_per_second": {"r²SCAN+rVV10": [10.6, 12.5, "at once"], "rev-vdW-DF2": [12.7, "at once", "at once"], "optB88-vdW": [10.7, 12.6, "at once"], "spread": [2.1, null, null]}}}, "fastest_reaction_by_r²SCAN+rVV10_at_400_C": {"equation": "SiMe₃(NEt₂) → C₇H₁₈NSi* + H*, by C–H scission, on the face's metal atoms", "doubts": ["Some of these results are doubtful; see the notes after them."], "sort": "scission of one of its C–H bonds on the face's metal atoms", "lengths_at_its_top_Å": {"C–H, parting": 1.67}, "bader_charge_of_the_gas's_atoms_at_its_end_e": -1.11, "reaction_energy_eV": {"r²SCAN+rVV10": -0.78, "rev-vdW-DF2": -0.3, "optB88-vdW": -0.61, "spread": "0.48 eV (62%)"}, "vibrations": "calculated", "log10_prefactor_per_second_at_400_C": 14.0, "notes_on_the_results": {"doubts": ["By r²SCAN+rVV10 at 400 °C its H could return within a second, so its rate holds only if that H is carried off.", "Its reaction energy is that of a lower form of the product, to which no way was calculated."]}}, "other_reactions": [{"equation": "SiMe₃(NEt₂) → C₇H₁₈NSi* + H*, by C–H scission, with the H going to the face's N", "r²SCAN+rVV10": {"reaction_energy_eV": -0.1}, "notes_on_the_results": {"doubts": ["At 400 °C its product mostly falls back."]}}, {"equation": "SiMe₃(NEt₂) → SiMe₃* + NEt₂* (one of its paths)", "doubts": ["Some of these results are doubtful; see the notes after them."], "r²SCAN+rVV10": {"reaction_energy_eV": -0.37}, "notes_on_the_results": {"doubts": ["At 400 °C its product mostly falls back.", "Its reaction energy is that of a lower form of the product, to which no way was calculated."]}}, {"equation": "SiMe₃(NEt₂) → SiMe₃* + NEt₂* (one of its paths)", "r²SCAN+rVV10": {"reaction_energy_eV": -0.65}, "notes_on_the_results": {"doubts": ["At 400 °C its product mostly falls back."]}}]}, "Al₂O₃": {"cell": "1.11 nm², 111 atoms before the gas, 1×1 k-points and 540 eV", "whole_molecule": {"held_by": "1 hydrogen bond between its N and the face's H", "shortest_distances_Å": {"its N to the face's H": 1.67}, "its_most_stretched_bond": "Si–N, by 3%", "bader_charge_of_the_bound_molecule_e": 0.07, "binding_energy_eV": {"r²SCAN+rVV10": -1.09, "rev-vdW-DF2": -1.0, "optB88-vdW": -1.27, "HSE06-D3(BJ)": -1.19, "ωB97M-V": -1.11, "spread": "0.27 eV (25%)"}, "vibrations": "calculated", "desorption": {"log10_prefactor_per_second_at_400_C": 18.7, "log10_rate_constant_per_second": {"r²SCAN+rVV10": [9.3, 11.4, 12.7], "rev-vdW-DF2": [10.2, 12.1, "at once"], "optB88-vdW": [7.6, 10.1, 11.6], "HSE06-D3(BJ)": [8.4, 10.7, 12.2], "ωB97M-V": [9.1, 11.3, 12.6], "spread": [2.6, 2.0, null]}}}, "fastest_reaction_by_r²SCAN+rVV10_at_400_C": {"equation": "O–H* + SiMe₃(NEt₂) → O–SiMe₃* + HNEt₂", "sort": "exchange of its NEt₂ with the face's O–H", "lengths_at_its_top_Å": {"O–H, parting": 2.18, "H–N, forming": 1.04, "Si–O, forming": 2.28}, "reaction_energy_with_the_by_product_in_the_gas_eV": {"r²SCAN+rVV10": -1.09, "rev-vdW-DF2": -1.0, "optB88-vdW": -1.12, "HSE06-D3(BJ)": -1.16, "ωB97M-V": -1.1, "spread": "0.16 eV (15%)"}, "desorption_barrier_of_the_by_product_eV": {"r²SCAN+rVV10": 0.38, "rev-vdW-DF2": 0.35, "optB88-vdW": 0.48, "HSE06-D3(BJ)": 0.41, "ωB97M-V": 0.39, "spread": "0.13 eV (34%)"}, "vibrations": "calculated", "log10_prefactor_per_second_at_400_C": 11.0}, "other_reactions": [{"equation": "SiMe₃(NEt₂) → SiMe₃* + NEt₂*", "doubts": ["Some of these results are doubtful; see the notes after them."], "r²SCAN+rVV10": {"reaction_energy_eV": -0.98}, "notes_on_the_results": {"doubts": ["At 400 °C its product mostly falls back.", "Its reaction energy is that of a lower form of the product, to which no way was calculated."]}}]}}, "inhibitor_layers": {"TiN(100)": {"form": "a layer of SiC₇H₁₈N from SiMe₃(NEt₂), held by C–Ti bonds (SiMe₃(NEt₂) → SiC₇H₁₈N* + ½ H₂)", "molecules_in_the_cell": 3, "molecules_per_nm2": 1.7, "height_Å": 5.7, "bonds_to_the_face": {"C–Ti": {"for_each_molecule": 1.0, "mean_Å": 2.19}, "N–Ti": {"for_each_molecule": 0.3, "mean_Å": 2.59}}, "share_of_the_face_hidden_from_above": 0.81, "widest_opening_from_above_Å": 3.2, "widest_opening_with_one_missing_Å": 6.2, "energy_of_adding_the_first_eV": {"r²SCAN+rVV10": -0.71, "rev-vdW-DF2": -0.4, "optB88-vdW": -0.64, "spread": "0.31 eV (44%)"}, "notes_on_the_results": {"doubts": ["By r²SCAN+rVV10 this form wouldn't be taken up in 100 s at 100 Pa and then stay for a second, between 100 and 300 °C, so the layer may not form."]}}, "Al₂O₃": {"form": "a layer of SiC₃H₉ from SiMe₃(NEt₂), held by Si–O bonds, in place of some of the face's H (SiMe₃(NEt₂) + H* → SiC₃H₉* + C₄H₁₁N)", "molecules_in_the_cell": 3, "molecules_per_nm2": 2.7, "height_Å": 3.6, "bonds_to_the_face": {"Si–O": {"for_each_molecule": 1.0, "mean_Å": 1.64}}, "share_of_the_face_hidden_from_above": 0.77, "widest_opening_from_above_Å": 3.4, "widest_opening_with_one_missing_Å": 4.9, "face's_protons_left_in_the_cell": {"O–H": 5}, "energy_of_adding_the_first_eV": {"r²SCAN+rVV10": -1.15, "rev-vdW-DF2": -1.04, "optB88-vdW": -1.17, "HSE06-D3(BJ)": -1.25, "ωB97M-V": -1.15, "spread": "0.21 eV (18%)"}, "loss_by_heat": {"equation": "C₃H₉OSi* + H* → C₃H₁₀OSi", "top_eV": {"r²SCAN+rVV10": 0.47, "rev-vdW-DF2": 0.38, "optB88-vdW": 0.4, "HSE06-D3(BJ)": 0.49, "ωB97M-V": 0.55, "spread": "0.17 eV (36%)"}, "reaction_energy_with_the_by_product_in_the_gas_eV": {"r²SCAN+rVV10": 1.41, "rev-vdW-DF2": 1.17, "optB88-vdW": 1.41, "HSE06-D3(BJ)": 1.53, "ωB97M-V": 1.49, "spread": "0.36 eV (26%)"}, "vibrations": "calculated", "log10_rate_per_molecule_per_second": {"r²SCAN+rVV10": [6.2, 9.0, 10.5], "rev-vdW-DF2": [8.6, 10.6, 11.3], "optB88-vdW": [6.2, 9.0, 10.6], "HSE06-D3(BJ)": [5.1, 8.1, 9.9], "ωB97M-V": [5.5, 8.4, 10.0], "spread": [3.5, 2.5, 1.4]}}, "loss_by_H₂": {"equation": "C₃H₉OSi* + H₂ → C₃H₁₀OSi + H*", "top_eV": {"r²SCAN+rVV10": 1.57, "rev-vdW-DF2": 1.62, "optB88-vdW": 1.69, "HSE06-D3(BJ)": 1.52, "ωB97M-V": 1.67, "spread": "0.17 eV (11%)"}, "reaction_energy_with_the_by_product_in_the_gas_eV": {"r²SCAN+rVV10": 2.24, "rev-vdW-DF2": 2.09, "optB88-vdW": 2.39, "HSE06-D3(BJ)": 2.22, "ωB97M-V": 2.29, "spread": "0.30 eV (13%)"}, "vibrations": "calculated", "log10_rate_per_molecule_per_second": {"r²SCAN+rVV10": [-13.2, -8.9, -6.6], "rev-vdW-DF2": [-12.8, -9.2, -6.9], "optB88-vdW": [-14.6, -9.9, -7.4], "HSE06-D3(BJ)": [-13.0, -8.6, -6.3], "ωB97M-V": [-13.8, -9.6, -7.2], "spread": [1.8, 1.3, 1.1]}}}}, "precursor_on_a_full_layer": {"TiN(100)": "It wasn't calculated, since this layer isn't shown to stay at any of these temperatures, by any of the methods.", "Al₂O₃": {"note": "These take the layer as given, though r²SCAN+rVV10 doesn't show it to stay at 250 or 400 or 550 °C.", "cell": "1.11 nm², with 147 atoms in the slab and its layer, 1×1 k-points and a cutoff of 540 eV", "whole_molecule": {"held_by": "bonding of its O to the face's Al", "shortest_distances_Å": {"its O to the face's Al": 2.06}, "height_of_its_Mo_above_the_undisturbed_layer's_highest_heavy_atom_Å": -0.9, "bader_charge_of_the_bound_molecule_e": -0.05, "binding_energy_eV": {"r²SCAN+rVV10": -0.6, "rev-vdW-DF2": -0.38, "optB88-vdW": -0.64, "HSE06-D3(BJ)": -0.67, "ωB97M-V": -0.61, "spread": "0.29 eV (48%)"}, "vibrations": "estimated", "desorption": {"log10_rate_constant_per_second": {"r²SCAN+rVV10": [12.6, "at once", "at once"], "rev-vdW-DF2": ["at once", "at once", "at once"], "optB88-vdW": [12.2, "at once", "at once"], "HSE06-D3(BJ)": [11.9, "at once", "at once"], "ωB97M-V": [12.5, "at once", "at once"]}}}, "fastest_reaction_by_r²SCAN+rVV10_at_400_C": {"equation": "O–H* + MoO₂Cl₂ → O–MoO₂Cl* + HCl", "sort": "exchange of its Cl with the face's O–H", "lengths_at_its_top_Å": {"O–H, parting": 1.36, "H–Cl, forming": 1.44, "Mo–O, forming": 1.93}, "barrier_eV": {"r²SCAN+rVV10": 0.71, "rev-vdW-DF2": 0.72, "optB88-vdW": 0.74, "HSE06-D3(BJ)": 0.67, "ωB97M-V": 0.77, "spread": "0.10 eV (14%)"}, "top_eV": {"r²SCAN+rVV10": 0.11, "rev-vdW-DF2": 0.34, "optB88-vdW": 0.1, "HSE06-D3(BJ)": 0.0, "ωB97M-V": 0.16, "spread": "0.34 eV (309%)"}, "reaction_energy_with_the_by_product_in_the_gas_eV": {"r²SCAN+rVV10": -0.26, "rev-vdW-DF2": -0.06, "optB88-vdW": -0.25, "HSE06-D3(BJ)": -0.34, "ωB97M-V": -0.32, "spread": "0.28 eV (108%)"}, "vibrations": "calculated and estimated", "log10_prefactor_per_second_at_400_C": 13.2}, "log10_rate_of_the_fastest_reaction_per_site_per_second": {"r²SCAN+rVV10": [-2.0, -1.8, -1.7], "rev-vdW-DF2": [-4.2, -3.6, -3.1], "optB88-vdW": [-1.9, -1.8, -1.6], "HSE06-D3(BJ)": [-0.9, -1.0, -1.0], "ωB97M-V": [-2.5, -2.2, -2.0], "spread": [3.3, 2.6, 2.1]}, "other_reactions": [{"equation": "O–[C₃H₉Si]* + MoO₂Cl₂ → O–MoOCl₂(O[C₃H₉Si])*, where the inhibitor's group is in square brackets", "doubts": ["Some of these results are doubtful; see the notes after them."], "r²SCAN+rVV10": {"top_eV": 0.81, "reaction_energy_eV": -0.51}, "notes_on_the_results": {"doubts": ["At 400 °C its product mostly falls back.", "Other bonds changed too, or an inhibitor was pushed up, and the energies include that."]}}]}}, "precursor_on_a_layer_with_one_molecule_missing": {"TiN(100)": "It wasn't calculated, since this layer isn't shown to stay at any of these temperatures, by any of the methods.", "Al₂O₃": {"note": "These take the layer as given, though r²SCAN+rVV10 doesn't show it to stay at 250 or 400 or 550 °C.", "cell": "1.11 nm², with 135 atoms in the slab and its layer, 1×1 k-points and a cutoff of 540 eV", "doubts": ["Some of these results are doubtful; see the notes after them."], "whole_molecule": {"held_by": "bonding of its O to the face's Al and bonding of its Mo to the face's O", "shortest_distances_Å": {"its Mo to the face's O": 2.24, "its O to the face's Al": 2.0}, "height_of_its_Mo_above_the_undisturbed_layer's_highest_heavy_atom_Å": -1.5, "bader_charge_of_the_bound_molecule_e": -0.22, "binding_energy_eV": {"r²SCAN+rVV10": -1.25, "rev-vdW-DF2": -0.95, "optB88-vdW": -1.2, "HSE06-D3(BJ)": -1.26, "ωB97M-V": -1.26, "spread": "0.31 eV (25%)"}, "vibrations": "estimated", "desorption": {"log10_prefactor_per_second_at_400_C": 17.8, "log10_rate_constant_per_second": {"r²SCAN+rVV10": [5.8, 8.5, 10.2], "rev-vdW-DF2": [8.7, 10.7, 12.0], "optB88-vdW": [6.3, 8.9, 10.5], "HSE06-D3(BJ)": [5.7, 8.4, 10.1], "ωB97M-V": [5.7, 8.5, 10.1], "spread": [3.0, 2.3, 1.9]}}}, "fastest_reaction_by_r²SCAN+rVV10_at_400_C": {"equation": "O–H* + MoO₂Cl₂ → O–MoO₂Cl* + HCl", "sort": "exchange of its Cl with the face's O–H", "lengths_at_its_top_Å": {"O–H, parting": 1.38, "H–Cl, forming": 1.43, "Mo–O, forming": 1.93}, "barrier_eV": {"r²SCAN+rVV10": 1.18, "rev-vdW-DF2": 1.07, "optB88-vdW": 1.13, "HSE06-D3(BJ)": 1.09, "ωB97M-V": 1.3, "spread": "0.23 eV (19%)"}, "top_eV": {"r²SCAN+rVV10": -0.07, "rev-vdW-DF2": 0.12, "optB88-vdW": -0.07, "HSE06-D3(BJ)": -0.17, "ωB97M-V": 0.04, "spread": "0.29 eV"}, "reaction_energy_with_the_by_product_in_the_gas_eV": {"r²SCAN+rVV10": -0.24, "rev-vdW-DF2": -0.12, "optB88-vdW": -0.29, "HSE06-D3(BJ)": -0.44, "ωB97M-V": -0.31, "spread": "0.32 eV (133%)"}, "desorption_barrier_of_the_by_product_eV": {"r²SCAN+rVV10": 0.39, "rev-vdW-DF2": 0.35, "optB88-vdW": 0.43, "HSE06-D3(BJ)": 0.41, "ωB97M-V": 0.36, "spread": "0.08 eV (21%)"}, "vibrations": "calculated and estimated", "log10_prefactor_per_second_at_400_C": 13.2}, "log10_rate_of_the_fastest_reaction_per_site_per_second": {"r²SCAN+rVV10": [0.2, 0.0, -0.1], "rev-vdW-DF2": [-1.6, -1.4, -1.2], "optB88-vdW": [0.3, 0.0, -0.1], "HSE06-D3(BJ)": [1.2, 0.8, 0.5], "ωB97M-V": [-0.9, -0.8, -0.8], "spread": [2.8, 2.2, 1.7]}, "other_reactions": [{"equation": "O–[C₃H₉Si]* + MoO₂Cl₂ → O–MoO₂Cl* + [C₃H₉Si]Cl, where the inhibitor's group is in square brackets", "r²SCAN+rVV10": {"top_eV": 0.14, "reaction_energy_with_the_by_product_in_the_gas_eV": -0.31}}], "notes_on_the_results": {"doubts": ["D3's coefficients for Mo switch near these structures, by a step of about 0.09 eV for each such atom, so HSE06-D3(BJ)'s values are less sure."]}}}, "comparison": {"about": "These are calculated steps on ideal slabs, and no forecast of whether or where a film grows, even where the methods agree. A rule that we built on such steps called 22 of 50 published cases of selective deposition rightly (44%), where always saying “no selectivity” gets 25. What follows comes from the same states as the rates above. The precursor's uptake is how often an empty site gains it for at least a second. Where the bound molecule stays that long, every collision is assumed to count, less any that a calculated saddle before that state turns back. Otherwise it's the collisions times the chance of its likeliest reaction that leaves its central atom there. It has a range where a product can fall back or carry that atom off, or where the whole molecule, if it ignored its neighbours, would fill most sites but leaves within a second, as the further step that uses that state up takes a second or no time. Where r²SCAN+rVV10 has a by-product leave within that second, its calculated exit is the further step, and gives no range. By our own criterion the inhibitor stays where a lone molecule takes the layer's form within 100 s at 100 Pa, and then can't return to the gas within a second. A form that loses an H to a metal, or an acidic one to a bare metallic nitride's N or a metal's adsorbed O (whose hop to the metal is assumed), stays instead unless it's over 0.2 eV uphill in free energy, with that H adsorbed or gone as H₂ at 0.1 Pa, and always where we lack the H's energy. The layer is then taken to be complete, unless heat removes one of its molecules, or takes one over the top of a scission on a metal (other than a β hydrogen's), within a second, which may only thin it, and the precursor then has no rate. Nor has it where a form that wouldn't last crosses such a top, or loses one of two fragments other than H, sooner than it returns to the gas. Otherwise, where no form stays the surface is taken to be clean, though a few molecules may still break there, and where only another form does, whose layer wasn't calculated, the precursor has no rate. A layer is full by our own cut-off on what a further molecule gains, and a missing molecule's site is as it was before the inhibitor came. Further bonds, cross-links and reactions of a molecule's leftover ligands are left out, and only a few sorts of loss were searched. A form that has given off a by-product is assumed not to return, though on a hydroxylated oxide it might, by taking a neighbouring OH's proton.", "the_inhibitor's_fate": {"TiN(100)": {"r²SCAN+rVV10": ["reacts too slowly to stay", "reacts too slowly to stay", "doesn't stay"], "rev-vdW-DF2": ["doesn't stay", "doesn't stay", "doesn't stay"], "optB88-vdW": ["reacts too slowly to stay", "doesn't stay", "doesn't stay"]}, "Al₂O₃": {"r²SCAN+rVV10": ["reacts too slowly to stay", "reacts too slowly to stay", "reacts too slowly to stay"], "rev-vdW-DF2": ["reacts too slowly to stay", "reacts too slowly to stay", "reacts too slowly to stay"], "optB88-vdW": ["thins or decomposes", "thins or decomposes", "thins or decomposes"], "HSE06-D3(BJ)": ["reacts too slowly to stay", "reacts too slowly to stay", "reacts too slowly to stay"], "ωB97M-V": ["thins or decomposes", "thins or decomposes", "thins or decomposes"]}}, "at_400_C": {"the inhibitor": "By r²SCAN+rVV10, on TiN(100) the inhibitor reacts too slowly to stay, and on Al₂O₃ it reacts too slowly to stay. On Al₂O₃ the inhibitor would react in about 10^2.3 s, so a longer dose or a slightly lower barrier would leave some of it. By optB88-vdW and ωB97M-V, on Al₂O₃ it thins or decomposes."}}}